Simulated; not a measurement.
{"formula": "Pt2AuZn6", "space_group": "Immm", "property": "electric field gradients and quadrupole couplings", "method": {"name": "r²SCAN", "program": "dft", "known_error": "These runs use's own PAW data, which differ from the ground state's."}, "notes": ["The gradients are for atoms at rest. Vzz is the tensor's principal value of largest size. A coupling is the size of eQVzz/h, for the isotope's tabulated quadrupole moment Q (Stone, IAEA, INDC(NDS)-0833, 2021). A site's number counts its element's sites in the structure's order.", "Spin–orbit coupling is left out, which can move the gradients at and beside Pt and Au. In our tests it moved some heavy elements' by next to nothing, and Bi's in Bi₂Se₃ by over half.", "We haven't compared a gradient at Pt with measurement, so the known error doesn't cover it."], "caution": "Some of these results are doubtful; see the notes after them.", "structure": {"cell": {"a": 4.309, "b": 6.402, "c": 11.232}, "sites": [["Pt", "4i", 0, 0, 0.3322], ["Au", "2a", 0, 0, 0], ["Zn", "4h", 0, 0.2663, 0.5], ["Zn", "8l", 0, 0.2841, 0.1721]], "relaxed_in": "r²SCAN", "starting_structure": "a calculated one from the Alexandria database"}, "values": {"sites": {"Pt": {"Vzz_1e21_V_per_m2": 12.0, "asymmetry": 0.27}, "Au": {"Vzz_1e21_V_per_m2": 13.8, "asymmetry": 0.03, "Vzz_axis": "along c", "isotope": "197Au", "quadrupole_coupling_size_MHz": 182, "highest_NQR_line_MHz": 91.0}, "Zn1": {"Vzz_1e21_V_per_m2": 0.47, "asymmetry": 0.02, "isotope": "67Zn", "quadrupole_coupling_size_MHz": 1.39, "highest_NQR_line_MHz": 0.417}, "Zn2": {"Vzz_1e21_V_per_m2": 3.77, "asymmetry": 0.46, "isotope": "67Zn", "quadrupole_coupling_size_MHz": 11.1, "highest_NQR_line_MHz": 3.21}}}, "ground_state": {"method": "r²SCAN", "program": "dft", "energy_above_hull_meV_per_atom": 90, "magnetic_order": "none"}, "notes_on_the_results": {"notes": ["At Au, a coarser mesh of k-points changes the gradient by 6%.", "By Löwdin's projections in the DFT code, Au's d orbitals hold 9.80 electrons, and dxy + dx²−y² − (dxz + dyz)/2 − dz² is −0.02, with z along the axis of Vzz. These counts move charge from anions to cations, so they compare only between sites with like neighbours, and to about 0.03 electron. A positive imbalance makes Vzz more positive, but uneven p orbitals, which aren't counted, often outweigh it.", "The gradient at Pt is what is left of large parts that cancel.", "The gradient at Au is less sure than the known error says. Those of linear gold(I) were 11 to 38% too small, and those of square-planar gold(III) up to 1.9 mm/s off, most of all where the measured one is near zero.", "At Pt, Zn1 and Zn2, a coarser mesh of k-points may change the gradient by up to a quarter, or by 0.04 × 10²¹ V/m² where it is small."]}, "run_times": {"this_property": ["r²SCAN single point with electric field gradients (9 atoms, 2,560 k-points): 2.2 min on 4 vCPUs (Intel Xeon).", "r²SCAN single point with electric field gradients on a coarser k-mesh as a check (9 atoms, 1,280 k-points): 64 s on 4 vCPUs (Intel Xeon).", "r²SCAN single point (9 atoms, 540 k-points): 57 s on 4 vCPUs (Intel Xeon).", "Together these used 17 vCPU-minutes."]}}